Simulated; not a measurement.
{"formula": "SrYAgSe3", "space_group": "Cmcm", "property": "lattice thermal conductivity", "of": {"temperature_K": 600}, "method": {"name": "the phonons' Boltzmann equation by relaxation times, with three-phonon and isotope scattering, and wave-like tunnelling between branches, on forces from r²SCAN+rVV10", "program": "The DFT code and phono3py 4.13, with our own scripts for the force constants", "known_error": "In our tests near 300 K, some in PBEsol, crystals that were too anharmonic for this method or had imaginary modes came out at 0.3 to 4 times the measured value."}, "notes": ["The crystal is taken as perfectly ordered, and any mixing of its elements on one kind of site, as in a solid solution, would usually lower the conductivity, and greatly if their masses differ widely.", "An element's sites are numbered in the order in which the structure lists them.", "Wavevectors q are in the reciprocal axes of the conventional cell. After ≡ comes the shortest equivalent one.", "The remaining notes are on the crystal's structure and ground state.", "r²SCAN+rVV10 puts Cu's and Ag's filled d levels too high, so such a compound's gap is typically 0.6 to 1.1 eV too narrow, and can close."], "caution": "Some of these results are doubtful; see the notes after them.", "values": {"conductivity_W_per_m_K": null}, "structure": {"cell": {"a": 4.163, "b": 13.716, "c": 10.627}, "sites": [["Ag", "4c", 0, 0.4723, 0.25], ["Sr", "4c", 0, 0.7547, 0.25], ["Y", "4a", 0, 0, 0], ["Se", "4c", 0, 0.0892, 0.25], ["Se", "8f", 0, 0.3584, 0.0548]], "relaxed_in": "r²SCAN+rVV10", "starting_structure": "a calculated one, made by putting other elements into a structure from the Materials Project or the Crystallography Open Database and relaxing it with the learned potential PET-OMat"}, "ground_state": {"method": "r²SCAN+rVV10", "program": "dft", "energy_above_hull_meV_per_atom": 9, "magnetic_order": "none"}, "notes_on_the_results": {"notes": ["The conductivity isn't settled, since the fitted force constants give imaginary phonons, among them one of 5i cm⁻¹ at the zone-boundary point q = (1, 0, 0) ≡ (0, 1, 0) (in the Brillouin zone of Cmcm), moving the atoms mostly along c, with 43% of its kinetic energy on Se (32% on Se2 and 11% on Se1), 26% on Sr, 19% on Y and 12% on Ag, which may be the fit's error or a real instability.", "With the imaginary modes simply left out, phono3py gives 0.85 W/(m K) at 600 K, as a mean over directions, with principal values from 0.65 to 1.2. That is by relaxation times and tunnelling, and without four-phonon scattering. It may be far off, and counts as no value. In our test in DFT, five real crystals with modes of up to 110i cm⁻¹ came out at 0.3 to 1.9 times their measured conductivities.", "Its harmonic spectrum, by frozen waves, leaves it unsettled whether any mode is imaginary. The lowest came out at 6i cm⁻¹ at the zone-boundary point q = (1, 0, 0) ≡ (0, 1, 0).", "The remaining notes are on the crystal's structure and ground state.", "The crystal lies 9 meV per atom above another structure of this formula, one from Alexandria in space group P2_1/m."]}, "run_times": {"this_property": ["Drawing of randomly displaced supercells: 1 s on 4 vCPUs (AMD EPYC).", "r²SCAN+rVV10 single point, 122 runs: from 8 s (36 atoms, 8 k-points) to 63 s (60 atoms, 24 k-points) on 16 vCPUs (AMD EPYC), summing to 40 min.", "r²SCAN DFPT permittivity and Born charges with their ground state (12 atoms, 81 k-points, further k-points of its own for the field's response): 51 s on 16 vCPUs (AMD EPYC).", "phono3py, harmonic phonons, after a fit of force constants to given forces (12 atoms, 750 q-points): 60 s on 16 vCPUs (AMD EPYC).", "phono3py, phonon Boltzmann transport by relaxation times with three-phonon scattering, after a fit of force constants to given forces (12 atoms, 750 q-points): 2.8 min on 16 vCPUs (AMD EPYC).", "Together these used 12 vCPU-hours."]}}